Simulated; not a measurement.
{"formula": "AgTi4S8", "space_group": "R-3m", "property": "electric field gradients and quadrupole couplings", "method": {"name": "r²SCAN", "program": "dft", "known_error": "In our tests on 74 crystals, 83 quadrupole couplings of various elements lay typically 10% from the measured ones, and within 25% four times in five, though small ones can be far off."}, "notes": ["The gradients are for atoms at rest. Vzz is the tensor's principal value of largest size. A coupling is the size of eQVzz/h, for the isotope's tabulated quadrupole moment Q (Stone, IAEA, INDC(NDS)-0833, 2021). A site's number counts its element's sites in the structure's order."], "caution": "Some of these results are doubtful; see the notes after them.", "structure": {"cell": {"a": 6.859, "c": 19.723}, "sites": [["Ag", "3a", 0, 0, 0], ["Ti", "3b", 0, 0, 0.5], ["Ti", "9d", 0.5, 0, 0.5], ["S", "6c", 0, 0, 0.2382], ["S", "18h", 0.1663, 0.8337, 0.572]], "relaxed_in": "r²SCAN", "starting_structure": "a calculated one from the Alexandria database"}, "values": {"sites": {"Ag": {"Vzz_1e21_V_per_m2": -2.63, "asymmetry": 0.0}, "Ti1": {"Vzz_1e21_V_per_m2": -1.87, "asymmetry": 0.0, "Vzz_axis": "along c", "isotope": "49Ti", "quadrupole_coupling_size_MHz": 11.2, "highest_NQR_line_MHz": 2.39}, "Ti2": {"Vzz_1e21_V_per_m2": -2.02, "asymmetry": 0.39, "Vzz_axis": "at 49° to its shortest bond (to S)", "isotope": "49Ti", "quadrupole_coupling_size_MHz": 12.1, "highest_NQR_line_MHz": 2.55}, "S1": {"Vzz_1e21_V_per_m2": -1.72, "asymmetry": 0.0, "isotope": "33S", "quadrupole_coupling_size_MHz": 2.88, "highest_NQR_line_MHz": 1.44}, "S2": {"Vzz_1e21_V_per_m2": 1.92, "asymmetry": 0.74, "isotope": "33S", "quadrupole_coupling_size_MHz": 3.22, "highest_NQR_line_MHz": 1.75}}}, "ground_state": {"method": "r²SCAN", "program": "dft", "energy_above_hull_meV_per_atom": 24, "magnetic_order": "none"}, "notes_on_the_results": {"notes": ["At Ag, S1 and S2, a coarser mesh of k-points may change the gradient by up to a quarter, or by 0.04 × 10²¹ V/m² where it is small.", "The remaining notes are on the crystal's structure and ground state.", "Another structure of this formula, one built by analogy with a form of LiTi₄S₈, in space group C2/m, lies 24 meV per atom below the crystal."]}, "run_times": {"this_property": ["r²SCAN single point with electric field gradients (13 atoms, 800 k-points): 10 s on 16 vCPUs (AMD EPYC).", "r²SCAN single point with electric field gradients (13 atoms, 7×7×7 k-mesh): 15 s on 4 vCPUs (Intel Xeon).", "Together these used 3.7 vCPU-minutes."]}}